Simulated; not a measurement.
{"formula": "Ag2HgGeSe3S", "space_group": "Cm", "property": "effective masses", "method": {"name": "r²SCAN+rVV10 without spin–orbit coupling or phonons, as the bare bands' conductivity masses, averaged over each edge's carriers at 300 K", "program": "The DFT code and BoltzTraP2 26.3.1"}, "notes": ["A carrier's mass is the harmonic mean over directions.", "The distance to the next band is the least at one k-point, among the states within 0.1 eV of the edge.", "Spin–orbit coupling on its heavy atoms can change the masses markedly.", "The remaining notes are on the crystal's structure and ground state.", "The ground state's two gaps alone don't show whether spin–orbit coupling has inverted the bands.", "r²SCAN+rVV10 puts Cu's and Ag's filled d levels too high, so such a compound's gap is typically 0.6 to 1.1 eV too narrow, and can close."], "caution": "Some of these results are doubtful; see the notes after them.", "values": {"electron_mass_mₑ": 0.11, "electron_masses_by_direction_mₑ": {"along b": 0.082, "at 16° from the normal to the bc plane": 0.12, "at 16° from c": 0.17}, "electron_density_of_states_mass_mₑ": 0.11, "effective_density_of_conduction_states_at_300_K_per_cm3": 8.7e+17, "conduction_bottom_at": "Γ", "distance_to_the_next_conduction_band_eV": 2.0, "hole_mass_mₑ": 0.54, "hole_masses_by_direction_mₑ": {"along b": 0.26, "at 3° from the normal to the ab plane": 0.77, "at 3° from a": 2.6}, "hole_density_of_states_mass_mₑ": 0.89, "effective_density_of_valence_states_at_300_K_per_cm3": 2.1e+19, "valence_top_at": "Γ", "distance_to_the_next_valence_band_eV": 0.09}, "structure": {"cell": {"a": 8.222, "b": 8.218, "c": 7.162, "beta": 124.41}, "sites": [["Ag", "4b", 0, 0.2248, 0], ["Hg", "2a", 0.5645, 0, 0.491], ["Ge", "2a", 1.0341, 0, 0.4804], ["Se", "2a", 0.6822, 0, 0.2178], ["Se", "4b", 0.1244, 0.2282, 0.7251], ["S", "2a", 0.1595, 0, 0.2761]], "relaxed_in": "r²SCAN+rVV10", "starting_structure": "a calculated one from the Open Quantum Materials Database"}, "ground_state": {"method": "r²SCAN+rVV10", "program": "dft", "energy_above_hull_meV_per_atom": 24, "magnetic_order": "none"}, "notes_on_the_results": {"notes": ["The gap of these bands, 0.30 eV, is well under HSE06's with spin–orbit coupling, 0.80, so a light band's mass is probably too light.", "The remaining notes are on the crystal's structure and ground state.", "The crystal's relaxation moved far from the starting structure."], "on_the_method": {"known_error": "These bands' gap is far from HSE06's, which our tests don't cover, and a light band's mass can then be off by a factor of two or more."}}, "run_times": {"this_property": ["r²SCAN+rVV10 single point with band energies, 5 runs (8 atoms, 128 k-points): from 10 s (bands at 72 k-points) to 24 s (bands at 264 k-points) on 16 vCPUs (AMD EPYC), summing to 97 s.", "r²SCAN+rVV10 single point with band energies (8 atoms, 128 k-points, bands at 21 k-points): 18 s on 4 vCPUs (AMD EPYC).", "BoltzTraP2, band interpolation and Boltzmann transport (8 atoms, 4 bands, 609 irreducible k-points): 30 s on 4 vCPUs (AMD EPYC).", "Together these used 29 vCPU-minutes."]}}